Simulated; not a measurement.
{"formula": "CaFeAsF", "space_group": "P4/nmm", "property": "electronic permittivity and Born charges", "method": {"name": "HSE06 perturbation theory, with the ions held, on the structure from r²SCAN, in its magnetic order and averaged over that order's domains", "program": "dft", "known_error": "In our tests of HSE06 on 15 magnetic insulators, beside four in which it gave no value or didn't finish, the electronic permittivity was typically 6% from the measured one, and no crystal's mean error was much over 10%, except in two compounds of Eu, whose values were 20 and 51% too high."}, "notes": ["The indices and the reflectance, at normal incidence, hold well below the gap and above the vibrations, and the polarisability is by Clausius and Mossotti's relation. A single permittivity is a mean over directions, and the single index and the reflectance follow from the mean electronic permittivity. The principal indices are listed lowest first, and the birefringence is their spread.", "Tensors have x along a and y in the plane of a and b, and a Born tensor is that of the atom at its site's listed position, with a row for each direction of the field.", "The structure's stability wasn't tested in HSE06.", "The remaining notes are on the crystal's structure and ground state.", "In square sheets of Fe in tetrahedra, r²SCAN gives moments that are too large, and often a gap. Real crystals with such sheets are mostly metals, with smaller moments or, as in FeSe and LiFeAs, no magnetic order.", "r²SCAN can choose the wrong magnetic order, or give one to a crystal that really has none."], "caution": "Some of these results are doubtful; see the notes after them.", "values": {"electronic_permittivity": 20.1, "refractive_index": 4.48, "principal_refractive_indices": [2.147, 5.276, 5.276], "birefringence": 3.129, "reflectance_below_the_gap": 0.403, "electronic_polarisability_Å3_per_formula_unit": 13.6, "electronic_permittivity_tensor": [[27.8, 0, 0], [0, 27.8, 0], [0, 0, 4.61]], "born_charges_e": [{"site": "Ca", "mean": 3.15, "tensor": [[2.99, 0, 0], [0, 2.99, 0], [0, 0, 3.48]]}, {"site": "Fe", "mean": -1.65, "tensor": [[-2.51, 0, 0], [0, -2.51, 0], [0, 0, 0.08]]}, {"site": "As", "mean": 0.28, "tensor": [[0.96, 0, 0], [0, 0.96, 0], [0, 0, -1.07]]}, {"site": "F", "mean": -1.79, "tensor": [[-1.44, 0, 0], [0, -1.44, 0], [0, 0, -2.49]]}]}, "structure": {"origin_choice": 2, "cell": {"a": 3.915, "c": 8.583}, "sites": [["Ca", "2c", 0.25, 0.25, 0.3502], ["Fe", "2a", 0.75, 0.25, 0], ["As", "2c", 0.25, 0.25, 0.8314], ["F", "2b", 0.75, 0.25, 0.5]], "relaxed_in": "r²SCAN", "starting_structure": "a calculated one from the Open Quantum Materials Database"}, "ground_state": {"method": "r²SCAN", "program": "dft", "energy_above_hull_meV_per_atom": 0, "magnetic_order": "antiferromagnetic"}, "notes_on_the_results": {"notes": ["Those differ slightly, which adds to the error of any difference between the runs, and can by itself fail a check.", "For one entry of the Born tensor of the site Fe, r²SCAN gives 0.66 e and HSE06 gives −2.51 e. So large a difference is rare in our runs, and either calculation's Born charges may be far off, as may any figure that rests on them.", "The field's first k-mesh was too coarse, so HSE06's response is from a finer one.", "Where the gap without exact exchange is narrow or closed, as it is here, HSE06's electronic permittivity can be far off.", "The remaining notes are on the crystal's structure and ground state.", "In its magnetic order, a distortion strains the crystal by up to 1.5%, which is averaged out in the structure that is given."]}, "run_times": {"this_property": ["HSE06 single point (16 atoms, 32 k-points, spin-polarised): 32 s on 16 vCPUs (AMD EPYC).", "HSE06 DFPT permittivity and Born charges with their ground state (16 atoms, 32 k-points, spin-polarised): 43 min on 32 vCPUs (AMD EPYC).", "PBEsol+U single point, 6 runs (16 atoms, spin-polarised): from 6 s (24 k-points, light settings) to 20 s (147 k-points) on 4 vCPUs (AMD EPYC), summing to 64 s.", "PBEsol+U search for the lowest filling of the orbitals (16 atoms, 9 k-points, spin-polarised, light settings): 5 s on 4 vCPUs (AMD EPYC).", "PBEsol+U single point with band energies, 2 runs (16 atoms, 147 k-points, spin-polarised): 14 s (bands at 19 k-points) and 26 s (bands at 93 k-points) on 16 vCPUs (AMD EPYC).", "HSE06 DFPT permittivity and Born charges with their ground state (16 atoms, 144 k-points, further k-points of its own for the field's response, spin-polarised): 22 min on 32 vCPUs (AMD EPYC).", "Together these used 35 vCPU-hours."]}}